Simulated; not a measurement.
{"formula": "CoRu", "space_group": "Pmma", "property": "core-level shift in X-ray photoemission", "of": {"line": "Ru 3d", "reference": "ruthenium, in space group 194"}, "method": {"name": "r²SCAN without spin–orbit coupling, with a core electron lifted to the Fermi level on one atom in a supercell of 48 atoms, and the valence electrons relaxed (ΔSCF). Our own script subtracts the reference crystal's result", "program": "VASP 6.6.1", "known_error": "Our only tests on magnets were ten lines of Fe, Co, Ni, NiO, Co₃Sn₂S₂, CuBi₂O₄ and VN (to which r²SCAN gives moments), of which divalent Cu's lay 1.5 eV below the measured one, and the others from 0.7 below to 0.4 above, while in ionic oxides without moments most lines were about 1 eV too high."}, "notes": ["A positive shift is a higher binding energy than the reference's. The initial-state part is from the level's depth in the ground state, and the screening part is positive where the hole is screened less well than in the reference. Satellites, vibrations and surfaces are left out.", "The level's depth is from the crystal's own cell, and the screening part from two runs of the supercell with the same settings, with the hole and without. There the hole's atom is a species of its own, and the others may have softer PAW files.", "The reference was calculated at its measured structure.", "The remaining notes are on the crystal's structure and ground state.", "r²SCAN puts the magnetic metals Cr, Fe and Co too low in energy beside many of their compounds, so one that has been made can seem unstable, most of all where that element is among its competing phases.", "r²SCAN can give a metal moments that are too large, or that the real one lacks, and can choose the wrong order."], "values": {"binding_energy_from_the_fermi_level_eV": 279.83, "binding_energy_shift_eV": -0.17, "initial_state_part_eV": -0.1, "screening_part_eV": -0.07, "counted_from": "the Fermi level", "reference_counted_from": "the Fermi level"}, "structure": {"cell": {"a": 4.134, "b": 2.654, "c": 4.422}, "sites": [["Co", "2e", 0.25, 0, 0.1644], ["Ru", "2f", 0.25, 0.5, 0.6747]], "relaxed_in": "r²SCAN", "starting_structure": "an ordered model of a disordered alloy, made by putting other elements into a structure from the Materials Project or the Crystallography Open Database and relaxing it with the learned potential PET-OMat"}, "ground_state": {"method": "r²SCAN", "program": "our DFT code", "energy_above_hull_meV_per_atom": 183, "magnetic_order": "antiferromagnetic"}, "notes_on_the_results": {"notes": ["The spins were started in the crystal's antiferromagnetic order. The reference, ruthenium, is calculated with no moments allowed, so any shift includes what the moments themselves do. The calculated moment on Ru, if it is real, would split the line into a multiplet. That is left out, since the level is averaged over both spins, so a spectrum's tallest peak may lie elsewhere."]}, "run_times": {"this_property": ["VASP, r²SCAN ground state with its core levels, 2 runs: 35 s (2 atoms, 9,216 k-points) and 11 min (8 atoms, 936 k-points, spin-polarised) on 16 vCPUs (AMD EPYC).", "VASP, r²SCAN ΔSCF core-level binding energy from a ground state and a core-hole run, 2 runs: 7.2 min (36 atoms, 4×4×4 k-mesh) and 44 min (48 atoms, 48 k-points, spin-polarised) on 16 vCPUs (AMD EPYC).", "Together these used 17 vCPU-hours.", "Its runs, timed or not, include those on its reference."]}}